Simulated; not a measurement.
{"material": "amorphous Zn₅₁In₂₂Ga₁₈W₉ oxide", "family": "amorphous oxide semiconductors", "design": {"base": "Zn", "second": "In", "second_percent": 22, "third": "Ga", "third_percent": 18, "fourth": "W", "fourth_percent": 9}, "nominal_atomic_percent": {"Ga": 7.56, "In": 9.24, "O": 57.98, "W": 3.78, "Zn": 21.43}, "method": "One cell of this glass, which learned potentials quenched from the melt and DFT then relaxed. One cell's values scatter about the glass's. Springs kept the hot anions from pairing. So fast a quench leaves more disorder than a real glass has, and the composition may really crystallise or unmix. VASP then calculated the cells in r²SCAN+rVV10 at one k-point, without spin. A cell counts as relaxed if no force is over 0.15 eV/Å. A learned potential proposes how the ions follow a strain or a field, and directions in which it slides are pinned. That can leave one cell's modulus a fifth too high. The moduli are Voigt's averages, an upper bound. Neighbours are counted within 1.32 times the cation's usual distance to its three nearest anions, and their means are over the cations. The mean bond length averages each kind of bond's median. The formation energy is from the elements' crystals and molecules, whose runs had their own cutoff and k-meshes, with no correction. The electrons' responses are plain r²SCAN's. ε∞ is from our DFT code, by perturbation theory on a 3×3×3 mesh, with the cells as VASP had relaxed them. The ions' part of κ is VASP's, with Born charges from a finite field at one k-point. The spectrum is VASP's, of independent electrons on a 3×3×3 mesh, with the empty bands raised by HSE06's shift. Tauc's line is fitted where α is 30,000 to 200,000 per cm, and no gap is given where it ends well below the cells' lowest transitions. The index is at 633 nm, from our DFT code's ε∞, with that spectrum's dispersion.", "check_against_measurements": {"summary": "Against measurements on dense films and bulk glasses of oxides and oxynitrides, this method's mean error, and its root-mean-square error in a change, were: density 1% low and 5% (45 cases); Young's modulus 18% low and 21% (29 cases); index 1% high and 3% (34 cases); dielectric constant κ 3% low and 37% (76 cases); Tauc gap 13% low and 23% (31 cases, and 1 with no value). Over amorphous materials of all sorts, they were 1% high and 2% for 50 bond lengths, and 1% high and 13% for 53 coordination numbers. No formation energy or thermal conductivity was compared. Those cases had ε∞ from VASP's finite field at one k-point, so the index and κ with our DFT code's ε∞ haven't been compared with measurements.", "properties": {"density": {"bar": "met", "least_change_taken_as_resolved": "12%"}, "Young's modulus": {"bar": "missed, with an error in a change of 21% (23% among films), against a bar of 11% and 64% for predicting no change", "least_change_taken_as_resolved": "26%"}, "refractive index": {"bar": "missed, with an error in a change of 4.1% among films, against a bar of 3.5% and 19% for predicting no change", "least_change_taken_as_resolved": "7%"}, "dielectric constant κ": {"bar": "missed, with an error in a change of 37% (45% among films), against a bar of 15% and 90% for predicting no change", "least_change_taken_as_resolved": "57%"}, "mean bond length": {"bar": "missed, with an error in a change of 2.7% among films, against a bar of 2% and 22% for predicting no change", "least_change_taken_as_resolved": "4%"}, "mean coordination number": {"bar": "missed, with an error in a change of 13% (15% among films), against a bar of 10% and 69% for predicting no change", "least_change_taken_as_resolved": "17%"}}}, "atoms_in_the_cell": {"Ga": 7, "In": 9, "O": 57, "W": 4, "Zn": 21}, "density_g_per_cm3": 5.904, "youngs_modulus_gpa": 83.924, "mean_coordination": 4.488, "mean_bond_length_angstrom": 1.987, "formation_energy_ev_per_atom": -1.793, "static_dielectric_constant": 12.527, "refractive_index": 2.035, "bulk_modulus_gpa": 80.708, "shear_modulus_gpa": 31.629, "electronic_dielectric_constant": 3.951, "hse06_gap_between_levels_at_gamma_ev": 2.793, "failures": [], "structure_from_the_learned_potential": {"cubic_cell_side_angstrom": 10.92, "positions_angstrom": {"Ga": [[10.256, 8.933, 8.062], [9.816, 3.587, 3.259], [3.396, 1.133, 4.498], [0.997, 4.507, 0.839], [2.446, 7.528, 1.278], [4.916, 0.907, 9.26], [3.727, 4.959, 2.585]], "In": [[5.183, 7.335, 3.713], [2.908, 6.492, 6.01], [7.975, 6.207, 4.665], [10.826, 0.792, 5.701], [4.977, 4.086, 5.773], [7.446, 8.088, 9.529], [3.956, 9.348, 6.848], [4.324, 2.023, 1.156], [7.812, 2.523, 5.402]], "O": [[0.817, 8.013, 4.205], [4.428, 5.521, 7.138], [0.116, 2.45, 4.181], [3.379, 3.138, 8.068], [10.517, 9.364, 0.486], [8.044, 10.504, 1.964], [0.794, 1.792, 7.42], [5.258, 8.356, 8.192], [4.658, 0.253, 0.056], [10.524, 9.66, 6.41], [1.511, 4.953, 5.852], [8.607, 9.497, 8.607], [9.822, 0.998, 9.715], [5.721, 9.281, 3.017], [9.06, 1.548, 6.763], [3.091, 2.811, 5.207], [4.944, 5.359, 9.839], [9.722, 5.149, 4.216], [4.435, 10.784, 5.334], [7.42, 6.402, 8.373], [0.644, 9.928, 9.005], [1.742, 0.162, 4.641], [8.918, 8.086, 3.497], [3.619, 8.17, 4.913], [7.289, 4.534, 5.981], [2.364, 9.213, 2.021], [7.314, 0.18, 4.81], [4.984, 2.671, 10.019], [10.832, 7.369, 8.921], [10.818, 0.938, 1.448], [6.389, 0.627, 8.193], [5.809, 1.202, 2.567], [8.681, 7.436, 0.367], [3.639, 0.118, 8.156], [9.603, 7.325, 5.961], [1.99, 4.402, 2.481], [6.743, 6.002, 2.923], [8.107, 2.915, 3.393], [8.224, 3.342, 9.132], [4.957, 3.774, 2.019], [2.33, 8.089, 7.231], [6.082, 7.808, 0.11], [5.774, 2.286, 5.492], [7.473, 4.529, 0.63], [3.006, 1.356, 2.661], [10.126, 10.383, 4.102], [4.122, 5.41, 4.371], [10.109, 4.516, 7.402], [2.267, 5.589, 8.897], [2.697, 3.795, 10.913], [3.903, 6.7, 2.011], [6.441, 7.366, 5.389], [1.051, 6.43, 0.804], [10.337, 3.817, 1.567], [0.05, 4.202, 10.107], [2.98, 8.25, 10.512], [1.81, 0.547, 10.588]], "W": [[0.051, 0.102, 10.805], [10.174, 8.668, 4.713], [6.725, 10.742, 3.138], [3.49, 4.383, 9.378]], "Zn": [[6.536, 3.834, 10.005], [7.058, 6.428, 1.029], [5.854, 0.589, 6.379], [1.828, 0.514, 8.451], [10.024, 2.711, 8.278], [5.973, 6.812, 7.166], [3.229, 10.08, 0.545], [2.363, 9.31, 3.944], [10.522, 7.331, 10.881], [9.191, 3.93, 10.865], [1.647, 3.768, 4.219], [8.181, 4.804, 7.768], [6.82, 3.993, 2.423], [1.069, 1.101, 2.925], [10.595, 5.576, 5.865], [1.937, 3.209, 6.788], [0.248, 5.461, 8.707], [1.795, 8.17, 9.028], [8.281, 0.495, 8.362], [4.636, 7.481, 9.852], [8.889, 8.835, 1.668]]}}, "structure_relaxed_by_dft": {"cubic_cell_side_angstrom": 10.851, "positions_angstrom": {"Ga": [[10.123, 8.928, 8.007], [9.746, 3.467, 3.193], [3.45, 1.075, 4.478], [0.982, 4.436, 0.779], [2.358, 7.493, 1.291], [4.889, 0.911, 9.202], [3.693, 4.948, 2.6]], "In": [[5.158, 7.299, 3.69], [2.883, 6.446, 5.994], [7.924, 6.194, 4.6], [10.76, 0.781, 5.721], [4.928, 4.007, 5.793], [7.299, 8.154, 9.454], [3.979, 9.294, 6.796], [4.195, 2.003, 1.171], [7.832, 2.622, 5.421]], "O": [[0.852, 7.861, 4.162], [4.39, 5.465, 7.155], [0.107, 2.373, 4.179], [3.423, 3.096, 7.956], [10.469, 9.312, 0.471], [7.995, 10.553, 1.906], [0.812, 1.819, 7.394], [5.258, 8.303, 8.165], [4.649, 0.252, 0.084], [10.363, 9.603, 6.319], [1.522, 4.893, 5.763], [8.524, 9.552, 8.617], [9.764, 1.104, 9.704], [5.751, 9.188, 2.942], [9.038, 1.579, 6.737], [3.129, 2.77, 5.156], [4.895, 5.336, 9.818], [9.615, 5.056, 4.126], [4.545, 10.659, 5.256], [7.385, 6.404, 8.385], [0.602, 9.94, 8.919], [1.814, 0.11, 4.788], [8.874, 8.044, 3.411], [3.627, 8.106, 4.909], [7.218, 4.586, 5.954], [2.28, 9.189, 2.038], [7.372, 0.076, 4.782], [4.902, 2.674, 9.96], [10.736, 7.37, 8.848], [10.737, 0.934, 1.463], [6.371, 0.624, 8.162], [5.664, 1.203, 2.668], [8.571, 7.434, 0.336], [3.628, 0.095, 8.104], [9.567, 7.26, 5.872], [1.963, 4.369, 2.441], [6.677, 5.952, 2.892], [8.024, 2.818, 3.366], [8.12, 3.277, 9.036], [4.891, 3.737, 2.006], [2.318, 8.076, 7.182], [5.985, 7.814, 0.143], [5.829, 2.248, 5.564], [7.412, 4.491, 0.632], [2.903, 1.284, 2.667], [10.256, 10.301, 3.976], [4.129, 5.372, 4.383], [10.025, 4.511, 7.311], [2.218, 5.545, 8.793], [2.631, 3.744, 10.779], [3.836, 6.692, 2.021], [6.426, 7.38, 5.367], [0.998, 6.362, 0.767], [10.262, 3.726, 1.502], [0.008, 4.136, 9.946], [2.913, 8.213, 10.46], [1.832, 0.577, 10.536]], "W": [[0.064, 0.135, 10.738], [10.151, 8.581, 4.623], [6.688, 10.685, 3.121], [3.472, 4.354, 9.265]], "Zn": [[6.46, 3.81, 9.955], [6.985, 6.397, 0.992], [6.013, 0.483, 6.304], [1.849, 0.559, 8.415], [10.068, 2.763, 8.299], [5.961, 6.74, 7.12], [3.22, 10.008, 0.565], [2.365, 9.221, 3.964], [10.397, 7.275, 10.807], [9.098, 3.856, 10.772], [1.66, 3.631, 4.136], [8.134, 4.817, 7.76], [6.756, 3.943, 2.415], [1.0, 0.832, 2.999], [10.539, 5.482, 5.737], [1.939, 3.198, 6.714], [0.221, 5.488, 8.604], [1.748, 8.195, 8.966], [8.248, 0.663, 8.403], [4.56, 7.414, 9.81], [8.806, 8.856, 1.604]]}}, "run_times": ["r²SCAN response to a field in our DFT code, 4 runs (98 to 99 atoms): 29 to 38 s each on one H100."]}